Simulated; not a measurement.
{"formula": "Ba2InAlO5", "space_group": "Imma", "property": "electronic permittivity and Born charges", "method": {"name": "HSE06 perturbation theory, with the ions held, on the structure from r²SCAN", "program": "dft", "known_error": "In our tests of HSE06 on 19 crystals without moments, the electronic permittivity was typically 2% from the measured one, and at worst 35% too low."}, "notes": ["The indices and the reflectance, at normal incidence, hold well below the gap and above the vibrations, and the polarisability is by Clausius and Mossotti's relation. A single permittivity is a mean over directions, and the single index and the reflectance follow from the mean electronic permittivity. The principal indices are listed lowest first, and the birefringence is their spread.", "Tensors have x along a and y in the plane of a and b, and a Born tensor is that of the atom at its site's listed position, with a row for each direction of the field. An element's sites are numbered in the structure's order.", "The structure's stability wasn't tested in HSE06.", "The remaining notes are on the crystal's structure and ground state.", "The gap of an oxide of Zn, Cd, In or tetravalent Sn in r²SCAN is often half the real one."], "caution": "The crystal's structure or ground state is in some doubt; see the notes after the results.", "structure": {"cell": {"a": 5.86, "b": 15.33, "c": 6.135}, "sites": [["Ba", "8h", 0, 0.1199, 0.5138], ["In", "4a", 0, 0, 0], ["Al", "4e", 0, 0.25, 0.0803], ["O", "4c", 0.25, 0.25, 0.25], ["O", "8g", 0.25, 0.0098, 0.25], ["O", "8h", 0, 0.1504, 0.9407]], "relaxed_in": "r²SCAN", "starting_structure": "a guess, made by putting other elements into another crystal's structure, and relaxing or resizing it with learned potentials"}, "values": {"electronic_permittivity": 3.6, "refractive_index": 1.9, "principal_refractive_indices": [1.865, 1.906, 1.921], "birefringence": 0.056, "reflectance_below_the_gap": 0.096, "electronic_polarisability_Å3_per_formula_unit": 15.3, "electronic_permittivity_tensor": [[3.63, 0, 0], [0, 3.48, 0], [0, 0, 3.69]], "born_charges_e": [{"site": "Ba", "mean": 2.67, "tensor": [[2.73, 0, 0], [0, 2.4, -0.07], [0, -0.07, 2.89]]}, {"site": "In", "mean": 3.35, "tensor": [[3.46, 0, 0], [0, 2.95, -0.09], [0, 0.03, 3.63]]}, {"site": "Al", "mean": 2.62, "tensor": [[2.51, 0, 0], [0, 3.09, 0], [0, 0, 2.25]]}, {"site": "O1", "mean": -2.17, "tensor": [[-2.49, 0, -0.39], [0, -2.04, 0], [-0.36, 0, -1.99]]}, {"site": "O2", "mean": -2.35, "tensor": [[-2.56, 0, -0.26], [0, -1.79, 0], [-0.22, 0, -2.71]]}, {"site": "O3", "mean": -2.22, "tensor": [[-1.92, 0, 0], [0, -2.61, -0.34], [0, -0.3, -2.12]]}]}, "ground_state": {"method": "r²SCAN", "program": "dft", "energy_above_hull_meV_per_atom": 0, "magnetic_order": "none"}, "notes_on_the_results": {"notes": ["The remaining notes are on the crystal's structure and ground state.", "Learned potentials relaxed some other structures of this formula and put them higher, and DFT didn't calculate them, so one may still be lower."]}, "run_times": {"this_property": ["HSE06 single point (18 atoms, 3×3×3 k-mesh): 29 s on 16 vCPUs (Intel Xeon).", "HSE06 DFPT permittivity and Born charges with their ground state (18 atoms, 3×3×3 k-mesh, 144-point k-mesh for the field's response in a reduced basis, 2×2×2 k-mesh for the exact exchange in that response): 20 min on 32 vCPUs (Intel Xeon).", "Together these used 11 vCPU-hours."]}}